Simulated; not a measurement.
{"formula": "K3YAc2Se6", "space_group": "C2/m", "property": "relaxed structure and formation energy", "method": {"name": "r²SCAN+rVV10", "program": "dft", "known_error": "On compounds with a large volume per atom in our tests, it missed measured formation enthalpies by 0.06 eV per atom and volumes by 1.7% on average."}, "notes": ["A learned potential took the relaxation's first steps, and DFT finished it. No distortion of lower symmetry was looked for, except any that an order of spins or orbitals brings, so the crystal may be unstable against one.", "The values with spin–orbit coupling rest on a further run, with no atom moved. All the others leave it out.", "The hull is built from a list of measured and predicted phases of these elements, in the same method. Most of those were relaxed by a learned potential and then loosely by DFT, which in a few left the potential's cell as it was.", "In our tests the cohesive energies of 22 transition metals missed by 0.4 eV per atom on average, and a compound carries its elements' errors in proportion.", "A label such as K1 counts that element's sites, in the structure's order.", "The formation energy is relative to bcc K, hcp Y (ferromagnetic in r²SCAN+rVV10, unlike the real metal; the moments lower that metal by about 40 meV per Y atom), fcc Ac and trigonal Se.", "Our list of phases has no other structure of this formula, so none was compared.", "Actinium has no stable isotope, so this crystal is radioactive.", "The gap in r²SCAN+rVV10 is typically 20 to 30% too narrow, by our tests.", "With spin–orbit coupling a gap in r²SCAN+rVV10 is usually too narrow, so it needn't be nearer the real one than the gap without."], "values": {"formation_energy_eV_per_atom": -2.066, "energy_above_hull_meV_per_atom": 18, "cohesive_energy_eV_per_atom": 4.65, "band_gap_eV": 2.6, "gap_is_direct": false, "least_direct_gap_eV": 2.74, "density_g_per_cm3": 4.87, "volume_Å3_per_atom": 32.23, "magnetic_order": "none", "formation_energy_with_spin_orbit_eV_per_atom": -2.064, "band_gap_with_spin_orbit_eV": 2.47, "least_direct_gap_with_spin_orbit_eV": 2.64, "dimensions_of_bonding": 3, "is_polar": false, "nearest_neighbours_Å": {"Y–Se": 2.9, "Ac–Se": 3.08, "K–Se": 3.27}, "neighbours": {"K1": "6 Se (2 at 3.30 and 4 at 3.44 Å) [KSe₆ octahedron, angles 80 to 100°]", "K2": "6 Se at 3.27 to 3.45 Å [KSe₆ octahedron, angles 79 to 98°]", "Y": "6 Se (2 at 2.90 and 4 at 2.95 Å) [YSe₆ octahedron, angles 83 to 97°]", "Ac": "6 Se at 3.08 to 3.13 Å [AcSe₆ octahedron, angles 84 to 95°]", "Se1": "1 Y at 2.90 Å, 2 Ac at 3.09 Å and 3 K (2 at 3.28 and 1 at 3.45 Å)", "Se2": "3 Ac (2 at 3.11 and 1 at 3.13 Å) and 3 K at 3.30 Å", "Se3": "2 Y at 2.95 Å, 1 Ac at 3.08 Å and 3 K (1 at 3.27 and 2 at 3.44 Å)"}, "lowest_mixture_of_other_formulas": [{"formula": "KAcSe2", "space_group": "R-3m", "share_of_atoms": 0.667, "formation_energy_eV_per_atom": -2.096, "structure_is_by_analogy": true}, {"formula": "KYSe2", "space_group": "R-3m", "share_of_atoms": 0.333, "formation_energy_eV_per_atom": -2.06, "structure_is_by_analogy": true}], "energy_above_that_mixture_meV_per_atom": 18}, "structure": {"cell": {"a": 19.822, "b": 4.426, "c": 9.162, "beta": 105.79}, "sites": [["K", "2a", 0, 0, 0], ["K", "4i", 0.3326, 0, 0.6655], ["Y", "2c", 0, 0, 0.5], ["Ac", "4i", 0.3366, 0, 0.1723], ["Se", "4i", 0.1522, 0, 0.5876], ["Se", "4i", 0.1726, 0, 0.0702], ["Se", "4i", 0.4976, 0, 0.2859]], "relaxed_in": "r²SCAN+rVV10", "before_relaxation": {"source": "a calculated one from the Alexandria database", "space_group": "C2/m", "cell": {"a": 20.12, "b": 4.461, "c": 9.298, "beta": 106.46}, "sites": [["K", "2a", 0, 0, 0], ["K", "4i", 0.3336, 0, 0.6665], ["Y", "2c", 0, 0, 0.5], ["Ac", "4i", 0.3364, 0, 0.1726], ["Se", "4i", 0.1514, 0, 0.5895], ["Se", "4i", 0.1733, 0, 0.0672], ["Se", "4i", 0.4964, 0, 0.2874]]}}, "notes_on_the_results": {"notes": ["Through its 6 Se, Y shares edges with 2 Y and 4 Ac. Through its 6 Se, Ac shares edges with 2 Y and 4 Ac. That count leaves out K.", "No moments survive from a start with parallel spins.", "The band gap is indirect, from Γ to the zone-boundary point k = (1, 0, 0). The least direct gap lies at a point near k = (0.67, 0, 0). Here k is in the reciprocal axes of the conventional cell."]}, "run_times": {"relaxation_and_ground_state": ["The learned potential PET-MAD, first guess at the structure, which DFT may not use (12 atoms): 11 s on 4 vCPUs (AMD EPYC).", "r²SCAN+rVV10 single point, 2 runs (12 atoms): 44 s (25 k-points) and 2.2 min (24 k-points, spin-polarised) on 4 vCPUs (Intel Xeon).", "r²SCAN+rVV10 single point (12 atoms, 108 k-points): 21 s on 16 vCPUs (Intel Xeon).", "r²SCAN+rVV10 relaxation (12 atoms, 24 k-points, 8 steps): 65 s on 16 vCPUs (Intel Xeon).", "r²SCAN+rVV10 single point with band energies, 2 runs (12 atoms, 24 k-points): 21 s (bands at 36 k-points) and 42 s (bands at 65 k-points) on 16 vCPUs (Intel Xeon).", "r²SCAN+rVV10+SOC single point with band energies, 2 runs (12 atoms, 25 k-points): 86 s (bands at 10 k-points) and 16 min (with a search for the band edges over many further k-points) on 16 vCPUs (Intel Xeon).", "Together these used 5.6 vCPU-hours."]}}